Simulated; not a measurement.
{"subject": "A step of wet etching: the Si–O bond of Si(OSiH₃)(CH₃)₂–OSiH₃, attacked in water by HF with H₃O⁺, with 3 further water molecules", "context": "The cluster is a free molecule that stands for one site of a low-k organosilicate, with no lattice to hold it. The etchant is met in acidified HF. Clusters and etchants are crossed systematically, so this needn't be a workable etch, and one step's rate isn't a film's etch rate.", "cluster_smiles": "C[Si:1](C)(O[SiH3])[O:2][SiH3]", "etchant_smiles": "[FH:3].[OH3+]", "numbered_atoms": "1 is the centre, 2 leaves it, and 3 or an atom like it attacks. Protons on N, O, S and halogens are free to move, so the names are of the starting forms.", "total_charge": 1, "method": {"search": "A learned potential (OrbMol-v2), with a correction for the solvent that we fitted to DFT, searched at random for the complexes, intermediates and saddles, with protons passing directly or by way of the other molecules. It kept only paths on which the named etchant breaks the named bond, though a water may bind the centre too, and which leave the cluster's other bonds whole. So an attack by another of the molecules, on another bond or on a capping group may be faster. Most of that search ran on a quicker network that we taught to copy the potential, which then refined the lowest. All structures are closed shells, so no path by way of radicals, or of the solid's own electrons and holes, was searched.", "structures_and_vibrations": "B3LYP-D4 in PySCF, in a C-PCM continuum of water with SMD's radii (but at least 2 Å for metals), then converged the lowest candidates, followed each saddle downhill to both its ends by relaxations in short steps, and gave the vibrations, by differences of its forces. Its basis is def2-SVP on H to F, and def2-TZVP on heavier atoms without the main groups' f functions, with diffuse functions on N, chalcogens and halogens. Every structure, vibration and energy here is from DFT or beyond. ", "energies": "Final energies are single points by PySCF, in the def2-TZVPD basis with density fitting, in SMD's continuum of water at 25 °C, with SMD18's radii for Br and I and at least 2 Å for each metal. Elements past Kr have def2's scalar-relativistic core potentials, and there is no other relativity, no spin–orbit coupling and no counterpoise correction. The second continuum is C-PCM, with 1.2 times the van der Waals radii (1.32 Å for H, and at least 2.4 Å for metals) and no surface tensions. The values in a vacuum are on the same structures. There most ions with two or more negative charges don't bind their last electrons, which only the basis holds in. CCSD(T) is a composite estimate of its basis limit in a vacuum, with ωB97M-V's solvation energy added: Hartree–Fock in quadruple zeta, MP2's correlation extrapolated from triple and quadruple zeta (both by PySCF), and Psi4's DLPNO-CCSD(T) less its local MP2 in triple zeta, with its normal cut-offs, but for a tight one on pairs and looser ones on triples. The bases are jun-cc-pV(n+d)Z for H, B to F and Al to Cl, cc-pwCVnZ for the d block, and aug-cc-pwCVnZ less its highest diffuse shell for the heavier p block, with core potentials from Cu on. The d block's outer cores and the heavier p block's d shells are correlated, and other cores are frozen. On 14 small reactions of ours, the local approximation was 0.014 eV (0.6% of their mean size) from canonical CCSD(T) on average, and at most 0.04 eV (3%), and bound every complex a little too weakly.", "charges_and_bond_orders": "Charges, Wiberg's bond orders (both in intrinsic atomic orbitals) and frontier levels are ωB97M-V's in SMD. Atoms are numbered by their lines in that point's own structure, and angles are in degrees.", "free_energies": "A free energy adds to each method's energy the zero-point and thermal terms of a rigid rotor and harmonic oscillator, with Grimme's free-rotor entropy for soft modes, at 1 mol/L. Each state is the lowest arrangement that was found for it, with no symmetry number or entropy of conformers, so values are for one bond. Changes of conformer and of hydrogen bonds, the moves of protons away from an intermediate's centre or within the reactants' and products' complexes, and a metal's uptake of water are all taken to be fast.", "barriers_and_rates": "The barrier is the largest rise in free energy along the path, from the separate reactants, their complex, or any intermediate that is reached before that rise's top. B3LYP-D4, with estimated thermal terms, judges which minima off the path are so reached. But where such a minimum seemed deep enough to raise the barrier, and its way in lay within about 30 kJ/mol of that top, ωB97M-V at 25 °C settles it for all methods. Every method's barrier is along the path that is lowest by ωB97M-V, which needn't be its own lowest. Rates are Eyring's, with no tunnelling or recrossing. The continuum is that of pure water at 25 °C at every temperature, which is a rough stand-in for a hot or concentrated bath, and its own entropy is counted in the energy. Bringing molecules together costs a gas's entropy here, so a barrier from the separate reactants probably grows too fast with temperature, by roughly 15 kJ/mol in 100 K, and these rates give no reliable activation energy."}, "known_errors": "These calculations missed their check against measurements, in every method. On 31 measured rates of molecules in water, ωB97M-V's barriers are 13 kJ/mol (17%) off on average, which is over a hundredfold in rate. It orders 49 of 53 clearly different pairs of molecules' rates rightly, but its differences are about as far off as the measured ones are large. Against 19 etch rates of Si, Ge and their compounds, each taken as one site's barrier, it's 27 kJ/mol (30%) off, and orders only 16 of 21 clear pairs rightly, so it doesn't predict selectivities. Its 22 activation energies are 30 kJ/mol (51%) too low on average. No molecule tested an oxidation, fluoride's attack on Si, or any bond of Si or Ge but Si–O, and nothing tested HfO₂, ZrO₂, a low-k film or any III–V compound but AlN. For Si–O bonds, ωB97M-V's barriers are 13 kJ/mol (19%) too high on average for four methylsiloxanes with H₃O⁺ and OH⁻, but 30 (30%) too low against six etch rates of silica. In our own tests, three new searches in place of the one, with an earlier and less thorough way of following them up, moved 102 barriers by 4 kJ/mol (6%) on average, 13 of them by over 10, and by at most 26. Converging and vibrating the structures again in a triple-zeta basis on every atom moved 21 smaller cases' barriers by 1.2 kJ/mol (1.4%) on average, and by at most 4. The forces leave out the grid's response. Adding it, on a finer grid, moved 34 structures' free energies by 0.3 kJ/mol on average (0.4% of a typical barrier), and by at most 3.", "separate_reactants": {"about": "The zero of every level is the cluster alone at 1 mol/L, and the etchant together with its waters at 1 mol/L, each in the continuum. That leaves out the coming together of HF and H₃O⁺ from a dilute bath, whose free energy is +21 kJ/mol by ωB97M-V at 1 mol/L, from three waters round each.", "cluster": {"centre": "Si2", "centre's_charge": 1.73, "centre's_neighbours": [{"atoms": "Si2–O6", "group": "O(Si), which leaves", "length_ang": 1.654, "bond_order": 0.71, "charge": -1.01, "hydrogen_bonds_accepted": 0}, {"atoms": "Si2–C1", "group": "CH₃", "length_ang": 1.85, "bond_order": 0.82, "charge": -0.93, "angle_from_the_leaving_atom": 108}, {"atoms": "Si2–C3", "group": "CH₃", "length_ang": 1.85, "bond_order": 0.82, "charge": -0.93, "angle_from_the_leaving_atom": 110}, {"atoms": "Si2–O4", "group": "O(Si)", "length_ang": 1.654, "bond_order": 0.71, "charge": -1.01, "hydrogen_bonds_accepted": 0, "angle_from_the_leaving_atom": 107}], "highest_filled_eV": -10.277, "lowest_empty_eV": 0.916}, "etchant_with_its_waters": {"molecules": "HF + H₃O⁺ + 3 H₂O", "highest_filled_eV": -12.274, "imaginary_modes_counted_as_real_per_cm": ["30i"]}}, "mechanism": "direct: no adduct of the new group was found to lie on the path", "lowest_path_found": [{"point": "the reactants' complex", "molecules": "Si₃C₂H₁₂O₂ + HF + H₃O⁺ + 3 H₂O", "free_energy_at_25_C_kJ_per_mol": {"ωB97M-V": 32.2, "PBE0-D3(BJ)": 28.2, "r²SCAN-D4": 30.9, "LC-ωPBE-D3(BJ)": 31.5, "ωB97M-V in C-PCM": 34.8}, "energy_without_thermal_terms_by_ωB97M-V_kJ_per_mol": -37.0, "centre": "Si2", "centre's_charge": 1.7, "centre's_neighbours": [{"atoms": "Si2–O6", "group": "O(Si), which leaves", "length_ang": 1.678, "bond_order": 0.67, "charge": -0.98, "hydrogen_bonds_accepted": 1}, {"atoms": "Si2–C1", "group": "CH₃", "length_ang": 1.849, "bond_order": 0.84, "charge": -0.93, "angle_from_the_leaving_atom": 109}, {"atoms": "Si2–C3", "group": "CH₃", "length_ang": 1.842, "bond_order": 0.85, "charge": -0.92, "angle_from_the_leaving_atom": 109}, {"atoms": "Si2–O4", "group": "O(Si)", "length_ang": 1.663, "bond_order": 0.71, "charge": -0.99, "hydrogen_bonds_accepted": 1, "angle_from_the_leaving_atom": 105}]}, {"point": "saddle 1", "what": "Between the two ends of its descents, Si2–F8 forms, Si2–O6 breaks, H25 moves from F8 to O12, H26 moves from O11 to O6 and H31 moves from O10 to O11.", "unstable_mode_per_cm": "373i", "that_mode_mostly_changes": ["O6–H26", "O11–H26"], "free_energy_at_25_C_kJ_per_mol": {"ωB97M-V": 77.9, "PBE0-D3(BJ)": 84.6, "r²SCAN-D4": 77.9, "LC-ωPBE-D3(BJ)": 82.1, "ωB97M-V in C-PCM": 87.6}, "energy_without_thermal_terms_by_ωB97M-V_kJ_per_mol": 13.3, "centre": "Si2", "centre's_charge": 1.68, "centre's_neighbours": [{"atoms": "Si2–O6", "group": "O(Si), which leaves", "length_ang": 1.833, "bond_order": 0.46, "charge": -0.93, "hydrogen_bonds_accepted": 1}, {"atoms": "Si2–C1", "group": "CH₃", "length_ang": 1.866, "bond_order": 0.82, "charge": -0.9, "angle_from_the_leaving_atom": 96}, {"atoms": "Si2–C3", "group": "CH₃", "length_ang": 1.866, "bond_order": 0.82, "charge": -0.9, "angle_from_the_leaving_atom": 94}, {"atoms": "Si2–O4", "group": "O(Si)", "length_ang": 1.664, "bond_order": 0.71, "charge": -0.99, "hydrogen_bonds_accepted": 0, "angle_from_the_leaving_atom": 89}, {"atoms": "Si2–F8", "group": "F", "length_ang": 2.004, "bond_order": 0.29, "charge": -0.59, "hydrogen_bonds_accepted": 1, "angle_from_the_leaving_atom": 174}], "other_changing_bonds": [{"atoms": "O6–H26", "length_ang": 1.27, "bond_order": 0.35}, {"atoms": "F8–H25", "length_ang": 1.321, "bond_order": 0.26}, {"atoms": "O10–H31", "length_ang": 1.556, "bond_order": 0.18}, {"atoms": "O11–H26", "length_ang": 1.152, "bond_order": 0.48}, {"atoms": "O11–H31", "length_ang": 1.024, "bond_order": 0.66}, {"atoms": "O12–H25", "length_ang": 1.076, "bond_order": 0.56}]}, {"point": "the products' complex", "molecules": "Si₂C₂H₉OF + SiH₄O + H₃O⁺ + 3 H₂O", "free_energy_at_25_C_kJ_per_mol": {"ωB97M-V": 9.7, "PBE0-D3(BJ)": 11.7, "r²SCAN-D4": 13.7, "LC-ωPBE-D3(BJ)": 15.2, "ωB97M-V in C-PCM": 14.6}, "energy_without_thermal_terms_by_ωB97M-V_kJ_per_mol": -55.7, "centre": "Si2", "centre's_charge": 1.77, "centre's_neighbours": [{"atoms": "Si2–O6", "group": "OH(Si), which leaves", "length_ang": 4.548, "bond_order": 0, "charge": -0.89, "hydrogen_bonds_accepted": 1}, {"atoms": "Si2–C1", "group": "CH₃", "length_ang": 1.841, "bond_order": 0.84, "charge": -0.93}, {"atoms": "Si2–C3", "group": "CH₃", "length_ang": 1.839, "bond_order": 0.84, "charge": -0.93}, {"atoms": "Si2–O4", "group": "O(Si)", "length_ang": 1.655, "bond_order": 0.72, "charge": -0.99, "hydrogen_bonds_accepted": 1}, {"atoms": "Si2–F8", "group": "F", "length_ang": 1.645, "bond_order": 0.6, "charge": -0.57, "hydrogen_bonds_accepted": 1}]}], "barrier": {"at_25_C_kJ_per_mol": {"ωB97M-V": 77.9, "PBE0-D3(BJ)": 84.6, "r²SCAN-D4": 77.9, "LC-ωPBE-D3(BJ)": 82.1, "ωB97M-V in C-PCM": 87.6}, "range_over_the_methods_kJ_per_mol": 9.7, "that_range_as_percent_of_ωB97M-V's_barrier": 12, "by_ωB97M-V_it_runs": "from the separate reactants to saddle 1", "its_parts_by_ωB97M-V_kJ_per_mol": {"energy_in_a_vacuum": 14.3, "the_continuum": -0.9, "zero_point_energy": 7.2, "thermal_enthalpy": -0.4, "minus_T_times_entropy": 57.7}, "the_same_rise_by_the_structures'_B3LYP-D4_kJ_per_mol": 91.6}, "rates": [{"celsius": 25, "barrier_by_ωB97M-V_kJ_per_mol": 77.9, "log10_of_the_rate_per_second_with_1_mol_per_L_of_etchant_with_its_parts_together": {"ωB97M-V": -0.9, "PBE0-D3(BJ)": -2.0, "r²SCAN-D4": -0.8, "LC-ωPBE-D3(BJ)": -1.6, "ωB97M-V in C-PCM": -2.5}}, {"celsius": 80, "barrier_by_ωB97M-V_kJ_per_mol": 88.6, "log10_of_the_rate_per_second_with_1_mol_per_L_of_etchant_with_its_parts_together": {"ωB97M-V": -0.2, "PBE0-D3(BJ)": -1.2, "r²SCAN-D4": -0.2, "LC-ωPBE-D3(BJ)": -0.9, "ωB97M-V in C-PCM": -1.7}}], "net_reaction": {"about": "That bond's reaction with the neutral reagent, between separate molecules in the continuum with no explicit water, each at 1 mol/L but for water, which is pure. Against eight measured equilibria, ωB97M-V's net reactions are 28 kJ/mol (109%) too favourable for the four in which HF replaces a borate's OH, and 6 (47%) off on average for the rest. Against the NBS tables (Wagman et al., J. Phys. Chem. Ref. Data 11, Suppl. 2, 1982), ωB97M-V in SMD hydrates a lone HF 14 kJ/mol (43%) too weakly, and a water 4 kJ/mol (16%) too strongly, which by itself makes the side with HF too high.", "smiles": "C[Si](C)(O[SiH3])O[SiH3] + F >> C[Si](C)(F)O[SiH3] + O[SiH3]", "free_energy_at_25_C_kJ_per_mol": {"ωB97M-V": -33.5, "PBE0-D3(BJ)": -30.7, "r²SCAN-D4": -35.9, "LC-ωPBE-D3(BJ)": -29.4, "CCSD(T)": -31.5, "ωB97M-V in C-PCM": -30.3}, "energy_without_thermal_terms_by_ωB97M-V_kJ_per_mol": -27.9}, "other_saddles_or_held_points": {"about": "These are the structures' own B3LYP-D4 energies, with no thermal terms, above the reactants' complex. None is on the paths above.", "list": [{"between": ["the reactants' complex", "a side reaction's product"], "is_a_saddle": true, "energy_kJ_per_mol": 79.2, "changing_bonds_ang": ["Si–O 1.82", "Si–F 2.00", "O–H 1.34", "F–H 1.34", "O–H 1.10", "O–H 1.07", "O–H 1.03", "O–H 1.52"]}, {"between": ["the reactants' complex", "an adduct"], "is_a_saddle": true, "energy_kJ_per_mol": 88.9, "changing_bonds_ang": ["Si–F 1.87", "O–H 1.27", "O–H 1.35", "O–H 1.16", "O–H 1.11"]}, {"between": ["the reactants' complex", "an adduct"], "is_a_saddle": true, "energy_kJ_per_mol": 88.9, "changing_bonds_ang": ["Si–F 1.87", "O–H 1.27", "O–H 1.67", "O–H 1.11", "O–H 1.16", "O–H 1.34"]}]}, "starts_in_the_search": 9026, "series": ["Si–OSiH₃, with OSiH₃ or CH₃ on the centre, in which what changes is the number of CH₃ groups on the centre", "Si(OSiH₃)(CH₃)₂–OSiH₃ with each etchant"], "structures_ang": {"the separate cluster": ["C -1.572 1.628 0.412", "Si -0.654 0.031 0.231", "C -1.641 -1.465 0.690", "O -0.152 -0.156 -1.334", "Si 0.835 0.438 -2.504", "O 0.704 0.120 1.170", "Si 2.152 -0.590 1.481", "H -1.893 1.777 1.455", "H -0.937 2.481 0.121", "H -2.470 1.632 -0.228", "H -1.970 -1.404 1.740", "H -1.042 -2.383 0.568", "H -2.537 -1.551 0.054", "H 1.869 1.322 -1.912", "H 0.035 1.211 -3.486", "H 1.493 -0.697 -3.194", "H 2.874 -0.858 0.212", "H 1.954 -1.871 2.204", "H 2.950 0.334 2.321"], "the reactants' complex": ["C -2.774 -1.299 1.437", "Si -1.560 -0.238 0.533", "C -1.996 1.549 0.445", "O -0.049 -0.382 1.215", "Si 0.900 -1.651 1.723", "O -1.381 -0.828 -1.028", "Si -2.141 -1.987 -1.957", "F 2.895 -0.804 -1.232", "O 1.480 1.964 1.079", "O 0.779 0.221 -2.235", "O 3.744 0.826 0.261", "O 0.959 2.606 -1.512", "H -3.765 -1.250 0.956", "H -2.456 -2.354 1.463", "H -2.883 -0.948 2.476", "H -1.278 2.105 -0.175", "H -2.009 1.996 1.452", "H -2.999 1.666 0.002", "H 0.291 -2.266 2.926", "H 2.231 -1.102 2.053", "H 1.001 -2.663 0.647", "H -2.018 -3.310 -1.303", "H -1.459 -1.990 -3.268", "H -3.571 -1.636 -2.114", "H 1.591 -0.239 -1.855", "H 0.873 1.210 1.248", "H 2.954 1.290 0.660", "H 1.413 2.550 1.849", "H 0.849 1.243 -1.959", "H -0.028 -0.168 -1.791", "H 3.296 -0.083 -0.540", "H 4.218 0.410 1.000", "H 1.161 2.526 -0.546", "H 1.731 3.037 -1.912"], "saddle 1": ["C -1.697 -0.058 0.279", "Si -0.142 -0.321 -0.718", "C 1.562 -0.198 0.032", "O -0.268 -0.939 -2.258", "Si -0.360 -2.394 -3.012", "O -0.081 1.371 -1.421", "Si 0.051 1.745 -3.039", "F -0.240 -2.235 -0.132", "O 0.724 -0.448 3.265", "O -0.245 2.136 2.612", "O -0.053 3.132 0.241", "O -0.157 -2.648 2.227", "H -1.984 1.001 0.336", "H -2.526 -0.613 -0.191", "H -1.584 -0.446 1.302", "H 2.299 -0.096 -0.781", "H 1.843 -1.058 0.653", "H 1.630 0.716 0.644", "H -0.403 -2.113 -4.469", "H 0.827 -3.237 -2.729", "H -1.591 -3.131 -2.637", "H -1.160 1.359 -3.797", "H 0.192 3.223 -3.086", "H 1.254 1.131 -3.645", "H -0.186 -2.489 1.163", "H -0.078 2.304 -0.560", "H 1.672 -0.386 3.054", "H 0.685 -0.477 4.236", "H 0.083 1.223 2.775", "H 0.212 2.691 3.263", "H -0.113 2.720 1.176", "H -0.838 3.695 0.130", "H 0.199 -1.795 2.667", "H 0.472 -3.366 2.421"], "the products' complex": ["C 3.050 -0.620 1.902", "Si 1.331 -0.290 1.328", "C 1.038 1.303 0.458", "O 0.757 -1.554 0.427", "Si 1.309 -2.932 -0.328", "O -1.058 0.301 -2.496", "Si 0.306 -0.139 -3.331", "F 0.356 -0.288 2.653", "O -2.000 2.591 -1.355", "O -1.912 -1.083 -0.314", "O -1.649 1.716 2.814", "O -2.832 1.177 0.601", "H 3.394 0.187 2.570", "H 3.111 -1.576 2.447", "H 3.735 -0.666 1.040", "H -0.018 1.401 0.166", "H 1.305 2.152 1.107", "H 1.655 1.354 -0.453", "H 2.685 -2.709 -0.826", "H 0.386 -3.207 -1.450", "H 1.294 -4.057 0.635", "H 1.421 -0.456 -2.406", "H 0.044 -1.325 -4.185", "H 0.660 1.024 -4.174", "H -1.281 3.195 -1.110", "H -2.497 1.821 -0.137", "H -1.570 1.863 -1.869", "H -1.398 -0.289 -1.778", "H -1.049 -1.354 0.067", "H -2.468 -1.878 -0.339", "H -2.242 1.655 3.580", "H -0.977 1.022 2.949", "H -2.368 1.407 1.488", "H -2.517 0.257 0.319"]}, "run_times": ["search by a learned potential (OrbMol-v2) plus a model of solvation (34 atoms): 857 s on 32 vCPUs (AMD EPYC).", "convergence of saddles, with the descents to their ends, by B3LYP-D4 in C-PCM water, in PySCF, 6 runs (34 atoms): 1,295 to 3,039 s each on 16 vCPUs (AMD EPYC, Intel Xeon).", "relaxation of the lowest candidates by B3LYP-D4 in C-PCM water, in PySCF, 2 runs (34 atoms): 637 to 675 s each on 16 vCPUs (Intel Xeon).", "vibrations by B3LYP-D4 in C-PCM water, in PySCF, 3 runs (34 atoms): 893 to 1,140 s each on 32 vCPUs (AMD EPYC, Intel Xeon).", "search by a learned potential (OrbMol-v2) plus a model of solvation, 3 runs (15 to 19 atoms): 131 to 392 s each on 16 vCPUs (AMD EPYC).", "relaxation of the lowest candidates by B3LYP-D4 in C-PCM water, in PySCF (19 atoms): 190 s on 8 vCPUs (Intel Xeon).", "vibrations by B3LYP-D4 in C-PCM water, in PySCF, 2 runs (15 to 19 atoms): 158 to 232 s each on 16 vCPUs (AMD EPYC, Intel Xeon).", "relaxation of the lowest candidates by B3LYP-D4 in C-PCM water, in PySCF, 4 runs (2 to 15 atoms): 12 to 198 s each on 4 vCPUs (AMD EPYC, Intel Xeon).", "vibrations by B3LYP-D4 in C-PCM water, in PySCF, 3 runs (2 to 15 atoms): 7 to 311 s each on 4 vCPUs (AMD EPYC).", "search by a learned potential (OrbMol-v2) plus a model of solvation, 2 runs (2 to 6 atoms): 11 to 18 s each on 4 vCPUs (AMD EPYC).", "def2-TZVPD single points in PySCF, in four functionals in SMD water, and in ωB97M-V also in C-PCM and a vacuum, 3 runs (34 atoms): 697 to 966 s each on 8 vCPUs (AMD EPYC).", "def2-TZVPD single points in PySCF, in four functionals in SMD water, and in ωB97M-V also in C-PCM and a vacuum, 5 runs (2 to 19 atoms): 11 to 334 s each on 4 vCPUs (AMD EPYC)."]}